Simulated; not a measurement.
{"formula": "La4Pd7Au", "space_group": "P-1", "property": "Mössbauer parameters", "of": {"nucleus": "197Au"}, "method": {"name": "r²SCAN", "program": "dft", "known_error": "Those of linear gold(I) were 11 to 38% too small, and those of square-planar gold(III) up to 1.9 mm/s off, most of all where the measured one is near zero."}, "notes": ["Spin–orbit coupling is left out, which can move the gradients at and beside Au. In our tests it moved some heavy elements' by next to nothing, and Bi's in Bi₂Se₃ by over half.", "The line was fitted to shifts from −1.47 to +2.45 mm/s, so one outside that range may be further off."], "structure": {"cell": {"a": 5.742, "b": 5.868, "c": 8.315, "alpha": 72.12, "beta": 87.43, "gamma": 77.63}, "sites": [["La", "2i", 0.1488, 0.4527, 0.7916], ["La", "2i", 0.2579, 0.8885, 0.3562], ["Pd", "1a", 0, 0, 0], ["Pd", "2i", 0.2692, 0.3233, 0.456], ["Pd", "2i", 0.3059, 0.8909, 0.7412], ["Pd", "2i", 0.3389, 0.5545, 0.1183], ["Au", "1d", 0.5, 0, 0]], "relaxed_in": "r²SCAN", "starting_structure": "a calculated one from the Alexandria database"}, "values": {"sites": {"Au": {"isomer_shift_mm_per_s": null, "quadrupole_splitting_mm_per_s": -3.91, "Vzz_1e21_V_per_m2": -36.3, "asymmetry": 0.29, "Vzz_axis": "at 38° to its shortest bond (to Pd)"}}}, "ground_state": {"method": "r²SCAN", "program": "dft", "energy_above_hull_meV_per_atom": 83, "magnetic_order": "none"}, "notes_on_the_results": {"notes": ["The parameters are for atoms at rest. Velocities are for the γ ray of 77.3 keV. The splitting has the sign of eQVzz, for the ground level's tabulated quadrupole moment Q of +547 mb (Stone, IAEA, INDC(NDS)-0833, 2021).", "At Au the isomer shift comes out as +4.78 mm/s.", "By Löwdin's projections in the DFT code, Au's d orbitals hold 9.63 electrons, and dxy + dx²−y² − (dxz + dyz)/2 − dz² is −0.02, with z along the axis of Vzz. These counts move charge from anions to cations, so they compare only between sites with like neighbours, and to about 0.03 electron. A positive imbalance makes Vzz more positive, but uneven p orbitals, which aren't counted, often outweigh it.", "The isomer shift is against a source in Pt, from the density at the nucleus by a straight line that is fitted to the measured shifts of 12 sites. It misses those by nearly a fifth of their range, so the shift isn't given as a value."]}, "run_times": {"this_property": ["r²SCAN single point with electric field gradients (12 atoms, 847 k-points): 2.7 min on 16 vCPUs (Intel Xeon).", "r²SCAN single point with electric field gradients on a coarser k-mesh as a check (12 atoms, 405 k-points): 46 s on 16 vCPUs (Intel Xeon).", "r²SCAN single point (12 atoms, 405 k-points): 35 s on 16 vCPUs (AMD EPYC).", "Together these used 65 vCPU-minutes."]}}